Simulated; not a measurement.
{"formula": "Ca2Pt2Si", "space_group": "Fdd2", "property": "Bader charges", "method": {"name": "r²SCAN, with Bader's analysis of the density", "program": "our DFT code", "known_error": "In our tests on over 100 crystals, our DFT code's and VASP's mean charges of an element differed by 0.01 e in the median, and by about 0.3 e at most, in perchlorates, where our DFT code's match a calculation with all the electrons."}, "notes": ["A Bader charge is not an oxidation state: in a salt it's usually smaller, and in an alloy it also counts how the atoms share the space.", "Our own script averages the atoms' charges, and gives any maximum of the density on a bond between two like atoms of a non-metal or metalloid to those atoms.", "Electrons between the atoms, as in an electride, count as an atom's unless the density has a maximum there.", "The values leave out spin–orbit coupling."], "caution": "The crystal's structure or ground state is in some doubt; see the notes after the results.", "structure": {"cell": {"a": 9.749, "b": 15.252, "c": 5.632}, "sites": [["Ca", "16b", 0.0826, 0.2036, 0], ["Pt", "16b", 0.0928, 0.1283, 0.4974], ["Si", "8a", 0, 0, 0.2968]], "relaxed_in": "r²SCAN", "starting_structure": "a calculated one, made by putting other elements into a structure from the Materials Project or the Crystallography Open Database and relaxing it with the learned potential PET-OMat"}, "values": {"mean_charges_e": {"Ca": 1.4, "Pt": -1.6, "Si": 0.4}, "mean_basin_volumes_Å3": {"Ca": 14.0, "Pt": 29.1, "Si": 18.6}}, "ground_state": {"method": "r²SCAN", "program": "our DFT code", "energy_above_hull_meV_per_atom": 0, "magnetic_order": "none"}, "notes_on_the_results": {"notes": ["The remaining notes are on the crystal's structure and ground state.", "Learned potentials relaxed some other structures of this formula and put them higher, and DFT didn't calculate them, so one may still be lower."]}, "run_times": {"this_property": ["Our DFT code, r²SCAN single point with Bader charges (10 atoms, 448 k-points): 51 s on 4 vCPUs (AMD EPYC)."]}}